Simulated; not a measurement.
{"formula": "LuTiO3", "space_group": "Cc", "property": "a calculation that gave no result", "of": {"calculation": "a slab", "settings": {"faces": 3, "most_electrons": 3000, "hybrid_electrons": 1200, "states": true, "thickness": 12, "hybrid": true}, "face": "(2 0 -1)", "cut": "2 of 2"}, "method": {"name": "a slab, for the crystal as relaxed in r²SCAN+U (U = 1.4 eV on Ti)", "program": "dft"}, "notes": ["The remaining notes are on the crystal's structure and ground state.", "r²SCAN+U can choose the wrong magnetic order, or give one to a crystal that really has none.", "A U can give moments to a compound with one d electron that really has none, as it does the metal SrVO₃, and VO₂, whose ions really pair."], "caution": "Some of these results are doubtful; see the notes after them.", "structure": {"cell": {"a": 10.385, "b": 5.989, "c": 11.792, "beta": 90.39}, "sites": [["Lu", "4a", 0, 0.0035, 0], ["Lu", "4a", 0.1619, 0.4967, 0.4563], ["Lu", "4a", 0.328, 0.0053, 0.0021], ["Ti", "4a", 0.1852, 0.1874, 0.7325], ["Ti", "4a", 0.3307, 0.384, 0.2326], ["Ti", "4a", 0.4721, 0.1896, 0.7332], ["O", "4a", 0.0061, 0.0061, 0.7134], ["O", "4a", 0.0082, 0.347, 0.0707], ["O", "4a", 0.1553, 0.4873, 0.2599], ["O", "4a", 0.1634, 0.1467, 0.9023], ["O", "4a", 0.1647, 0.1937, 0.561], ["O", "4a", 0.317, 0.357, 0.0684], ["O", "4a", 0.3311, 0.0185, 0.2086], ["O", "4a", 0.346, 0.3199, 0.3925], ["O", "4a", 0.4795, 0.1804, 0.8968]], "relaxed_in": "r²SCAN+U (U = 1.4 eV on Ti)", "starting_structure": "a guess, made by putting other elements into another crystal's structure, and relaxing or resizing it with learned potentials"}, "ground_state": {"method": "r²SCAN+U", "program": "dft", "energy_above_hull_meV_per_atom": 10, "magnetic_order": "ferromagnetic", "kind_of_order_is_decided_in_this_method": false}, "notes_on_the_results": {"notes": ["Those differ slightly, which adds to the error of any difference between the runs, and can by itself fail a check.", "The slab of (2 0 -1) gave no values. A run needed more time or memory than it was given.", "The remaining notes are on the crystal's structure and ground state.", "Learned potentials relaxed some other structures of this formula and put them higher, and DFT didn't calculate them, so one may still be lower.", "The magnetic order is undecided, since the lowest states are too close to rank with confidence."]}, "run_times": {"this_calculation": ["The learned potential PET-OMat, first guess at the structure, which DFT may not use (30 atoms): 10 s on 4 vCPUs (AMD EPYC).", "The learned potential PET-OMat, screening and relaxations of candidate slabs, 9 runs: from 10 s (at most 96 atoms) to 7.4 min (at most 96 atoms, 11 faces) on 16 vCPUs (AMD EPYC), summing to 23 min.", "r²SCAN+U single point, 16 runs (spin-polarised): from 48 s (30 atoms, 75 k-points) to 30 min (180 atoms, 9 k-points, cell with vacuum) on 16 vCPUs (Intel Xeon), summing to 2.8 h.", "r²SCAN+U single point, 4 runs (spin-polarised, cell with vacuum): from 14 min (90 atoms, 50 k-points) to 2.7 h (180 atoms, 30 k-points) on 32 vCPUs (Intel Xeon), summing to 6.8 h.", "r²SCAN+U single point, 4 runs (spin-polarised, cell with vacuum): from 84 min to 2.6 h (both of those: 150 atoms, 15 k-points) on 32 vCPUs (Intel Xeon), summing to 8.3 h.", "r²SCAN+U single point (60 atoms, 25 k-points, spin-polarised, cell with vacuum): 54 min on 16 vCPUs (Intel Xeon).", "r²SCAN+U relaxation in a fixed cell, 5 runs (spin-polarised): from 4.8 min (30 atoms, 108 k-points, 6 steps) to 69 min (120 atoms, 6 k-points, cell with vacuum, 28 steps) on 16 vCPUs (Intel Xeon), summing to 2.2 h.", "r²SCAN+U relaxation in a fixed cell, 3 runs (spin-polarised, cell with vacuum): from 22 min (90 atoms, 8 k-points, 17 steps) to 45 min (180 atoms, 6 k-points, 9 steps) on 32 vCPUs (Intel Xeon), summing to 96 min.", "r²SCAN+U single point with band energies, 3 runs (spin-polarised): from 28 s (30 atoms, 24 k-points, bands at 1 k-point) to 17 min (180 atoms, 9 k-points, bands at 14 k-points, cell with vacuum) on 16 vCPUs, summing to 18 min.", "r²SCAN+U single point, out of memory (150 atoms, 50 k-points, spin-polarised, cell with vacuum): 31 s on 32 vCPUs (Intel Xeon).", "HSE06 single point with band energies (30 atoms, 24 k-points, bands at 3 k-points, spin-polarised): 2.2 min on 16 vCPUs (AMD EPYC).", "Together these used 643 vCPU-hours."]}}